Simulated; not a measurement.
{"formula": "Pt2CuB2", "space_group": "I4/mmm", "property": "Bader charges", "method": {"name": "r²SCAN, with Bader's analysis of the density", "program": "our DFT code", "known_error": "In our tests on over 100 crystals, our DFT code's and VASP's mean charges of an element differed by 0.01 e in the median, and by about 0.3 e at most, in perchlorates, where our DFT code's match a calculation with all the electrons."}, "notes": ["A Bader charge is not an oxidation state: in a salt it's usually smaller, and in an alloy it also counts how the atoms share the space.", "Our own script averages the atoms' charges, and gives any maximum of the density on a bond between two like atoms of a non-metal or metalloid to those atoms.", "Electrons between the atoms, as in an electride, count as an atom's unless the density has a maximum there.", "The values leave out spin–orbit coupling."], "values": {"mean_charges_e": {"Pt": -0.75, "Cu": 0.22, "B": 0.64}, "mean_basin_volumes_Å3": {"Pt": 17.4, "Cu": 11.2, "B": 5.7}}, "structure": {"cell": {"a": 3.135, "c": 11.693}, "sites": [["Pt", "4e", 0, 0, 0.3744], ["Cu", "2a", 0, 0, 0], ["B", "4d", 0, 0.5, 0.25]], "relaxed_in": "r²SCAN", "starting_structure": "a calculated one from the Open Quantum Materials Database"}, "ground_state": {"method": "r²SCAN", "program": "our DFT code", "energy_above_hull_meV_per_atom": 46, "magnetic_order": "none"}, "run_times": {"this_property": ["Our DFT code, r²SCAN single point with Bader charges (5 atoms, 1,728 k-points): 13 s on 4 vCPUs (AMD EPYC)."]}}